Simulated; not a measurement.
{"formula": "Y5ZnSe4", "space_group": "I4/m", "property": "relaxed structure and formation energy", "method": {"name": "r²SCAN", "program": "dft", "known_error": "On compounds other than oxides and halides in our tests, it missed measured formation enthalpies by 0.06 eV per atom and volumes by 1.6% on average. Its competing phases and elements may have used one too. Put on one zero, their energies agreed within 0.13 meV per atom in nine of ten, but about one magnetic run in fifty ended in another state."}, "notes": ["A learned potential took the relaxation's first steps, and DFT finished it. No distortion of lower symmetry was looked for, except any that an order of spins or orbitals brings, so the crystal may be unstable against one.", "The hull is built from a list of measured and predicted phases of these elements, in the same method. Most of those were relaxed by a learned potential and then loosely by DFT, which in a few left the potential's cell as it was.", "In our tests the cohesive energies of 22 transition metals missed by 0.4 eV per atom on average, and a compound carries its elements' errors in proportion.", "The states at the Fermi level are averaged over about 0.1 eV.", "A label such as Y1 counts that element's sites, in the structure's order.", "The formation energy is relative to hcp Y (ferromagnetic in r²SCAN, unlike the real metal; the moments lower that metal by about 40 meV per Y atom), hcp Zn and trigonal Se.", "Our list of phases has no other structure of this formula, so none was compared."], "values": {"formation_energy_eV_per_atom": -1.732, "energy_above_hull_meV_per_atom": 0, "cohesive_energy_eV_per_atom": 4.95, "band_gap_eV": 0.0, "states_at_fermi_level_per_eV_per_atom": 0.3, "unenhanced_sommerfeld_coefficient_mJ_per_K2_per_mol_of_atoms": 0.72, "density_g_per_cm3": 5.64, "volume_Å3_per_atom": 24.3, "magnetic_order": "none", "dimensions_of_bonding": 3, "is_polar": false, "nearest_neighbours_Å": {"Y–Zn": 2.82, "Y–Se": 2.88}, "neighbours": {"Y1": "2 Zn at 2.89 Å and 4 Se at 2.92 Å", "Y2": "1 Zn at 2.82 Å and 5 Se (1 at 2.88, 2 at 2.89 and 2 at 2.94 Å)", "Zn": "6 Y (4 at 2.82 and 2 at 2.89 Å) [octahedron]", "Se": "6 Y at 2.88 to 2.94 Å"}, "shortest_distances_of_other_pairs_Å": {"Y–Y": 3.98}, "lowest_mixture_of_other_formulas": [{"formula": "Y6ZnSe5", "space_group": "C2/m", "share_of_atoms": 0.96, "formation_energy_eV_per_atom": -1.788, "structure_is_from": "Alexandria"}, {"formula": "YZn", "space_group": "Pm-3m", "share_of_atoms": 0.04, "formation_energy_eV_per_atom": -0.385, "structure_is_from": "the Materials Project"}], "energy_above_that_mixture_meV_per_atom": 0}, "structure": {"cell": {"a": 9.167, "c": 5.784}, "sites": [["Y", "2a", 0, 0, 0], ["Y", "8h", 0.2087, 0.4025, 0], ["Zn", "2b", 0, 0, 0.5], ["Se", "8h", 0.0963, 0.6964, 0]], "relaxed_in": "r²SCAN", "before_relaxation": {"source": "a calculated one from the Alexandria database", "space_group": "I4/m", "cell": {"a": 9.182, "c": 5.801}, "sites": [["Y", "2a", 0, 0, 0], ["Y", "8h", 0.2052, 0.4014, 0], ["Zn", "2b", 0, 0, 0.5], ["Se", "8h", 0.0971, 0.6971, 0]]}}, "notes_on_the_results": {"notes": ["Through its 4 Se, Y1 shares edges with 4 Y, and corners with 12 Y (Y–Se–Y 88 to 177°). Through its 5 Se, Y2 shares edges with 8 Y, and corners with 9 Y (Y–Se–Y 86 to 179°). That count leaves out Zn.", "The relaxed crystal is itself among the listed phases, one from Alexandria.", "No lower state came from starting with parallel spins."]}, "run_times": {"relaxation_and_ground_state": ["The learned potential PET-MAD, first guess at the structure, which DFT may not use (10 atoms): 14 s on 4 vCPUs (AMD EPYC).", "r²SCAN single point, 5 runs (10 atoms): from 12 s (45 k-points, spin-polarised) to 22 s (360 k-points) on 4 vCPUs (AMD EPYC), summing to 87 s.", "r²SCAN relaxation (10 atoms, 160 k-points, 5 steps): 10 s on 16 vCPUs (AMD EPYC).", "r²SCAN single point with band energies (10 atoms, 180 k-points, bands at 125 k-points): 11 s on 16 vCPUs (AMD EPYC).", "Together these used 12 vCPU-minutes."]}}